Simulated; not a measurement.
{"reaction": "[CoF₄(H₂O)₂]⁻ + e⁻ ⇌ [CoF₄(H₂O)₂]²⁻", "what": "Reduction of Co(III) with 4 × fluoride, at a net charge of −1, to Co(II), with no proton", "ligand": {"name": "fluoride", "as_a_neutral_molecule": "HF", "SMILES_without_its_movable_protons,_and_with_its_donors_numbered": "[F-:1]"}, "about": "An equilibrium in water at 25 °C and infinite dilution, of the sort that decides what wet etches, cleans and polishes dissolve and keep in solution. A complex here has one central atom, and is given in its lowest form found, with whatever number of bound waters that has. Ions and ligands are crossed to fill series, so many of these species would really precipitate, polymerise or react further, or form too slowly to be seen, and none of that is considered.", "series": ["Reduction of M(III) with 4 × fluoride, at a net charge of −1, to M(II), with no proton", "Reduction of Co(III) with 4 × L, at a net charge of −1, to Co(II), with no proton", "Reduction of Co(III) with n × fluoride, at a net charge of +3 − n, to Co(II), with no proton", "Reduction of Co(III) with 4 × fluoride, at a net charge of q, to Co(II), with no proton"], "method": {"solvent": "There are two models of the water, both inside a continuum. The fuller one gives each solute 12 explicit outer waters, beyond any that are bound to its centre. The other has no outer waters. The continuum has no hydrogen bonds, and hydrates small or highly charged ions too weakly, so without outer waters a reaction that neutralises charge is often too favourable by many powers of ten.", "structures": "The learned potential OrbMol-v2, with a cheap continuum and corrections from DFT, searched the number of bound waters, the donors, the protons' places, the shape and the conformation. The lowest forms were then relaxed in B3LYP-D4 by PySCF, in C-PCM water with SMD's radii, with def2-SVP on H to F, def2-TZVP on heavier atoms (less the main groups' f functions), and diffuse functions on N, chalcogens and halogens. They were ranked by their free energy in ωB97M-V, the main method, less 8 kJ/mol for each bound water, which is our estimate of its gain from outer waters. The lowest was given outer waters, as were any close second and any likely form with one or two more bound waters, which may last only among outer ones. The lowest of those was then taken, by that method and the potential's vibrations, or by DFT's own where those were in doubt. It's used in every method. The model with no outer waters uses the form from which that cluster was begun, which needn't be its own lowest. Except under its clusters, a species is described below as it is with no outer waters.", "outer_waters": "The learned potential searched about 250 arrangements of the outer waters on that form, and B3LYP-D4 relaxed the whole of the likeliest cluster in which the solute keeps its protons and ligands. Its vibrations are from one-sided differences of DFT's forces, less the potential's estimate of their anharmonic error. A solute X has the chemical potential of X(H₂O)₁₂, less that of (H₂O)₁₂ at a twelfth of the liquid's concentration. One minimum so stands for the liquid's many arrangements. Bound waters may come off as it relaxes, which leaves more than 12 outer ones, and those further ones are subtracted at water's own chemical potential. The solute's conformation isn't searched again among the waters, so it may keep an inner hydrogen bond that they would really open. A free ligand, or an ion with only water's ligands, usually has the mean of two or three independent searches. Any CCSD(T) value with outer waters is ωB97M-V's, plus what CCSD(T) changes in the reaction without them, in which each proton is for this counted as H₃O⁺ less H₂O. There is none if a species has another form among the waters.", "free_energies": "All methods share the terms for nuclear motion: a rigid rotor with B3LYP-D4's unscaled harmonic vibrations, from differences of its forces, with Grimme's free-rotor entropy for modes under about 100 cm⁻¹. Small imaginary wavenumbers, which waters' nearly free turns often give, count as real. The terms include the spin's multiplicity and the symmetry number, which for a complex and its clusters is that of its donors on the nearest ideal polyhedron, halved if it's chiral and its ligand isn't. A linear complex has the whole molecule's, if that is larger. Other forms, conformers and orbital degeneracy aren't counted. Solutes are at 1 mol/L, and water is the pure liquid.", "stand_ins": "So it searched again, with a closed-shell element standing in for the centre, for the forms and outer waters of [CoF₄(H₂O)₂]⁻, and for the forms and outer waters of [CoF₄]²⁻. DFT relaxed both results with the real element, and the second was taken if it was clearly lower or a new form.", "energies": "Final energies are single points by PySCF, in the def2-TZVPD basis with density fitting, in SMD's continuum of water at 25 °C, with SMD18's radii for Br and I and at least 2 Å for each metal. Elements past Kr have def2's scalar-relativistic core potentials, and there is no other relativity, no spin–orbit coupling and no counterpoise correction. The second continuum is C-PCM, with 1.2 times the van der Waals radii (1.32 Å for H, and at least 2.4 Å for metals) and no surface tensions. The values in a vacuum are on the same structures. There most ions with two or more negative charges don't bind their last electrons, which only the basis holds in. Open shells are unrestricted. Several fillings of the centre's open shell were tried where its levels lie close. ", "water": "With outer waters, a water molecule's chemical potential is the step from (H₂O)₁₂ to (H₂O)₁₃, by the means of about 16 searches of each. Without them, it's that of one molecule in the continuum, at 55.34 mol/L.", "protons": "With outer waters, the proton's chemical potential is calculated, as the step from (H₂O)₁₂ to H⁺(H₂O)₁₂. Without them it isn't calculated: its hydration free energy is −1112.5 kJ/mol, which Tissandier and colleagues derived from measurements (as given by Kelly, Cramer and Truhlar, J. Phys. Chem. B 111, 408).", "electrons": "The electron is at the standard hydrogen electrode, with H₂ gas at 1 bar calculated in the same method.", "properties": "Charges, spins and Wiberg's bond orders are of ωB97M-V's orbitals in SMD, in intrinsic atomic orbitals that are built on the free atoms' Hartree–Fock orbitals. The frontier levels are that calculation's too, where the lowest empty one is often a diffuse state, and the dipole is about the centre of mass.", "tests": "Of 464 species that were searched again with twice the starts, 13 came out over 14 kJ/mol lower with outer waters, which is 2.5 powers of ten in a constant, and 13 as much higher. The largest fall was 25 kJ/mol. Of 925 searches of outer waters on ions that had several, 1 ended over 25 kJ/mol above their middle one, or the lower of two. Such a stray is left out, but wouldn't be noticed in a complex with a ligand, which nearly always has only one. In 189 reactions with no outer waters, ωB97M-V/def2-QZVPPD was 2.9 kJ/mol from the main method on average (4.2% of their free energies' mean size). In 189 reactions with no outer waters, ωB97M-V by Psi4 was 0.9 kJ/mol from the main method on average (1.3% of their free energies' mean size).", "runs": "The runs below include those on rival forms, whose warnings needn't apply to the forms that are used."}, "results": [{"model": "with 12 outer waters", "equation": "[CoF₄(H₂O)₂]⁻ + e⁻ ⇌ [CoF₄(H₂O)₂]²⁻", "known_error": "Against 76 potentials that were measured, or follow from measured constants, ωB97M-V's values with 12 outer waters were 0.20 V off on average (34% of their mean size), with a mean error of +0.12. The other methods' average misses were: PBE0-D3(BJ) 0.19, r²SCAN-D4 0.31, CCSD(T) 0.08 (on 12). Between like-charged cases that differ only in the ion or the ligand, the 104 changes were off by 35% of their measured mean size, and 96% of the 83 of 0.2 V or more had the right sign. Within one oxidation state, the 46 changes were off by 14% of their measured mean size, and 100% of the 35 of 0.2 V or more had the right sign. The check of ωB97M-V, whose marks were 0.3 V, 50% and 85%, was passed. For the 4 with this case's charges, the mean error was +0.44. For the 7 with this ion, the mean error was +0.07, with a standard deviation of 0.13. Too few have this ligand to give an error for those.", "scatter": "Independent searches of one solute's outer waters scatter by about 6 kJ/mol, which here is a standard deviation of about 0.08 in the value.", "standard potential against the hydrogen electrode, in V": {"ωB97M-V": 1.41, "PBE0-D3(BJ)": 1.63, "r²SCAN-D4": 0.72}, "agreement": "The 3 methods agree in sign, and span 0.91, or 65% of ωB97M-V's value. They share the structures and the model of the water, whose errors aren't in that spread."}, {"model": "with no outer waters", "equation": "[CoF₄(H₂O)₂]⁻ + e⁻ ⇌ [CoF₄]²⁻ + 2 H₂O", "known_error": "Against 76 potentials that were measured, or follow from measured constants, ωB97M-V's values with no outer waters were 0.47 V off on average (83% of their mean size), with a mean error of +0.43. The other methods' average misses were: PBE0-D3(BJ) 0.36, r²SCAN-D4 0.27, LC-ωPBE-D3(BJ) 0.44, CCSD(T) 0.29 (on 12). Between like-charged cases that differ only in the ion or the ligand, the 104 changes were off by 29% of their measured mean size, and 99% of the 83 of 0.2 V or more had the right sign. Within one oxidation state, the 46 changes were off by 18% of their measured mean size, and 100% of the 35 of 0.2 V or more had the right sign. The check of ωB97M-V, whose marks were 0.3 V, 50% and 85%, was missed. For the 4 with this case's charges, the mean error was +0.18. For the 7 with this ion, the mean error was +0.54, with a standard deviation of 0.31. Too few have this ligand to give an error for those.", "standard potential against the hydrogen electrode, in V": {"ωB97M-V": 1.38, "PBE0-D3(BJ)": 1.53, "r²SCAN-D4": 0.5, "LC-ωPBE-D3(BJ)": 1.45}, "agreement": "The 4 methods agree in sign, and span 1.03, or 75% of ωB97M-V's value. They share the structures and the model of the water, whose errors aren't in that spread.", "in_another_continuum": {"ωB97M-V in C-PCM": 1.4}}], "free_energy's_parts_kJ_per_mol, with H₂ as the reductant": {"ωB97M-V energy in a vacuum": 1653.3, "ωB97M-V SMD solvation": -576.6, "the protons' cited hydration": -1112.5, "B3LYP-D4 nuclear motion, with spin and symmetry": -97.8, "total with no outer waters": -133.6, "ωB97M-V change to the model with outer waters": -2.6, "total with 12 outer waters": -136.3}, "species": [{"species": "[CoF₄(H₂O)₂]⁻", "spin": "singlet", "spins_tried": ["singlet", "quintet"], "coordination_number": 6, "shape": "octahedral", "opposite_each_other": ["F and F", "F and H₂O", "F and H₂O"], "bonds_to_the_centre": [{"donor": "F", "B3LYP-D4_lengths_Å": [1.837, 1.838, 1.858, 1.858], "ωB97M-V_bond_orders": [0.42, 0.42, 0.37, 0.37]}, {"donor": "H₂O", "B3LYP-D4_lengths_Å": [1.967, 1.968], "ωB97M-V_bond_orders": [0.28, 0.28]}], "ωB97M-V_charges_e": {"Co": 1.61, "F, on average": -0.73, "H₂O, on average": 0.16}, "most_positive_proton": {"on": "O", "ωB97M-V_charge_e": 0.437, "B3LYP-D4_bond_length_Å": 0.974}, "ωB97M-V_levels_eV": {"highest filled": -10.894, "lowest empty": 0.392}, "ωB97M-V_dipole_D": 9.71, "ωB97M-V_SMD_solvation_energy_kJ_per_mol": -364.1, "B3LYP-D4_zero_point_energy_kJ_per_mol": 155.6, "symmetry_number": 2, "searched": {"relaxations by the learned potential": 1503, "constitutions ranked by DFT": 39, "forms that DFT began to relax": 46}, "other_forms": [{"form": "[CoF₄(H₂O)₂]⁻", "spin": "quintet", "shape": "octahedral", "donors": {"F": 4, "H₂O": 2}, "free_energy_above_it_with_no_outer_waters_kJ_per_mol": {"ωB97M-V": -13.4, "PBE0-D3(BJ)": -55.0, "r²SCAN-D4": -20.7, "LC-ωPBE-D3(BJ)": -22.7}}, {"form": "[CoF₄(H₂O)]⁻", "spin": "quintet", "shape": "trigonal bipyramidal", "donors": {"F": 4, "H₂O": 1}, "free_energy_above_it_with_no_outer_waters_kJ_per_mol": {"ωB97M-V": -10.2, "PBE0-D3(BJ)": -58.7, "r²SCAN-D4": -18.1, "LC-ωPBE-D3(BJ)": -28.4}}], "B3LYP-D4_harmonic_wavenumbers_cm⁻¹": "28i 166 177 191 196 215 228 240 264 276 281 395 406 475 518 521 538 644 662 719 737 1586 1592 3705 3708 3776 3778", "B3LYP-D4_atoms_Å": "Co 0.000 0.000 0.000; F -1.291 1.013 -0.870; F 0.105 1.211 1.379; F 1.356 0.806 -0.942; F 1.189 -1.155 0.837; O -1.481 -0.892 0.939; O -0.148 -1.349 -1.425; H -1.431 -0.668 1.885; H 0.421 -2.092 -1.152; H -2.296 -0.463 0.620; H 0.268 -0.993 -2.230", "forms_compared_with_outer_waters": {"about": "Each is from its own search, and as DFT left it. Their free energies are by ωB97M-V and the learned potential's vibrations, and are unsure by about 10 kJ/mol. ", "forms": [{"form": "[CoF₄(H₂O)₂]⁻", "spin": "singlet", "shape": "octahedral", "donors": {"F": 4, "H₂O": 2}, "free_energy_kJ_per_mol": 0}, {"form": "[CoF₄(H₂O)₂]⁻", "spin": "quintet", "shape": "octahedral", "donors": {"F": 4, "H₂O": 2}, "free_energy_kJ_per_mol": 9}]}, "its_clusters_with_outer_waters": [{"hydrogen_bonds_given_to_the_outer_waters": 4, "hydrogen_bonds_taken_from_them": 9, "ωB97M-V_charge_on_them_e": -0.13, "B3LYP-D4_bonds_to_the_centre_Å": {"F": [1.852, 1.861, 1.868, 1.868], "H₂O": [1.931, 1.936]}, "ωB97M-V_chemical_potential_less_that_with_no_outer_waters_kJ_per_mol": -55.9}], "the_first_cluster's_B3LYP-D4_atoms_Å": "Co 0.000 0.000 0.000; F -1.188 1.206 -0.791; F -0.084 0.978 1.570; F 1.473 1.003 -0.560; F 1.174 -1.213 0.785; O -1.457 -1.131 0.573; O -0.002 -0.969 -1.676; H -1.533 -1.248 1.573; H 0.746 -1.640 -1.770; H -2.330 -0.789 0.229; H 0.110 -0.348 -2.460; O 0.348 0.018 3.986; H 1.200 -0.455 3.858; H 0.212 0.456 3.109; O 3.585 -0.530 -1.217; H 4.034 -0.055 -1.933; H 2.828 0.049 -0.960; O 1.339 -3.866 0.398; H 0.392 -4.051 0.206; H 1.316 -2.916 0.651; O -3.539 -0.093 -0.746; H -3.369 -0.702 -1.503; H -2.872 0.614 -0.880; O 2.681 -1.185 2.994; H 2.837 -2.121 3.188; H 2.173 -1.184 2.150; O 0.238 0.575 -3.814; H 0.831 0.165 -4.462; H 0.712 1.391 -3.503; O 1.427 2.708 -2.616; H 0.624 3.234 -2.401; H 1.521 2.127 -1.825; O -2.529 -1.755 -2.735; H -1.638 -1.639 -2.340; H -2.735 -2.695 -2.627; O -1.661 -1.598 3.152; H -1.454 -2.535 3.292; H -0.914 -1.096 3.574; O -0.991 3.723 -1.646; H -1.695 3.834 -2.303; H -1.106 2.805 -1.303; O 2.005 -2.647 -2.024; H 1.895 -3.226 -1.235; H 2.691 -1.985 -1.766; O -1.408 -3.881 -0.128; H -1.540 -3.985 -1.082; H -1.445 -2.912 0.026"}, {"species": "[CoF₄]²⁻", "spin": "quartet", "spins_tried": ["quartet"], "ωB97M-V_⟨S²⟩": 3.754, "coordination_number": 4, "shape": "tetrahedral", "bonds_to_the_centre": [{"donor": "F", "B3LYP-D4_lengths_Å": [1.947, 1.948, 1.948, 1.948], "ωB97M-V_bond_orders": [0.24, 0.24, 0.24, 0.24]}], "ωB97M-V_charges_e": {"Co": 1.45, "F, on average": -0.86}, "ωB97M-V_spin_on_the_centre": 2.78, "ωB97M-V_levels_eV": {"highest filled": -8.746, "lowest empty": 1.031}, "ωB97M-V_dipole_D": 0.02, "ωB97M-V_SMD_solvation_energy_kJ_per_mol": -879.1, "B3LYP-D4_zero_point_energy_kJ_per_mol": 13.3, "B3LYP-D4_symmetric_stretch_of_the_bonds_to_the_centre_cm⁻¹": 434, "symmetry_number": 12, "searched": {"relaxations by the learned potential": 880, "constitutions ranked by DFT": 16, "forms that DFT began to relax": 16}, "B3LYP-D4_harmonic_wavenumbers_cm⁻¹": "81 86 120 124 126 417 419 419 434", "B3LYP-D4_atoms_Å": "Co 0.000 0.000 0.000; F 0.040 1.647 -1.039; F -0.229 -1.521 -1.195; F 1.675 -0.197 0.975; F -1.488 0.064 1.255", "forms_compared_with_outer_waters": {"about": "Each is from its own search, and as DFT left it. Their free energies are by ωB97M-V and the learned potential's vibrations, and are unsure by about 10 kJ/mol. ", "forms": [{"form": "[CoF₄(H₂O)₂]²⁻", "spin": "quartet", "shape": "octahedral", "donors": {"F": 4, "H₂O": 2}, "free_energy_kJ_per_mol": 0}, {"form": "[CoF₄]²⁻", "spin": "quartet", "shape": "tetrahedral", "donors": {"F": 4}, "free_energy_kJ_per_mol": 18}]}, "its_clusters_with_outer_waters": [{"its_form_in_this_cluster": {"form": "[CoF₄(H₂O)₂]²⁻", "spin": "quartet", "shape": "octahedral", "donors": {"F": 4, "H₂O": 2}}, "hydrogen_bonds_given_to_the_outer_waters": 4, "hydrogen_bonds_taken_from_them": 10, "ωB97M-V_charge_on_them_e": -0.51, "B3LYP-D4_bonds_to_the_centre_Å": {"F": [2.055, 2.066, 2.076, 2.082], "H₂O": [2.158, 2.215]}, "ωB97M-V_chemical_potential_less_that_with_no_outer_waters_kJ_per_mol": -83.6}], "the_first_cluster's_B3LYP-D4_atoms_Å": "Co 0.000 0.000 0.000; F -0.721 1.659 -0.976; F -1.535 -1.174 -0.730; F 1.624 1.090 0.713; F -1.049 0.467 1.730; O 1.290 -0.562 -1.636; H 1.930 0.127 -1.898; H 0.971 -1.026 -2.449; O 0.745 -1.860 0.944; H 0.320 -2.132 1.797; H 0.547 -2.576 0.303; O -2.043 1.732 -3.265; H -1.588 1.705 -2.383; H -1.371 2.130 -3.861; O 0.947 3.347 -2.114; H 1.810 2.908 -1.956; H 0.306 2.750 -1.644; O -0.329 -3.459 -1.124; H -0.889 -2.647 -1.006; H 0.105 -3.301 -1.980; O 0.391 0.158 3.933; H -0.091 0.593 4.651; H -0.130 0.358 3.115; O -2.010 2.925 1.953; H -2.383 2.958 2.846; H -1.652 2.007 1.865; O -0.379 -2.470 3.370; H -0.045 -1.630 3.758; H -1.308 -2.247 3.133; O 3.012 1.653 -1.384; H 3.965 1.674 -1.215; H 2.571 1.481 -0.503; O -2.190 -1.013 -3.262; H -2.009 -1.084 -2.288; H -2.170 -0.037 -3.415; O 0.276 -2.010 -3.697; H -0.650 -1.644 -3.684; H 0.608 -1.866 -4.595; O 3.231 -0.727 1.766; H 2.598 -1.442 1.569; H 2.723 0.052 1.428; O 0.110 2.914 -4.660; H 0.483 3.132 -3.764; H -0.096 3.771 -5.062; O -2.783 -1.393 2.433; H -3.345 -1.022 3.130; H -2.201 -0.645 2.143"}], "run_times": ["a search by a learned potential (OrbMol-v2, with a cheap continuum), with single points by B3LYP-D4 in C-PCM water in PySCF, 6 runs (3 to 14 atoms): 18 to 147 s each on 8 vCPUs (AMD EPYC).", "relaxation of the likeliest forms by B3LYP-D4 in C-PCM water, in PySCF, 9 runs (11 to 14 atoms): 115 to 674 s each on 8 vCPUs (AMD EPYC, Intel Xeon).", "a search by a learned potential (OrbMol-v2, with a cheap continuum), with single points and forces by B3LYP-D4 in C-PCM water in PySCF, 3 runs (11 to 14 atoms): 128 to 176 s each on 8 vCPUs (AMD EPYC, Intel Xeon).", "a search by a learned potential (OrbMol-v2, with a cheap continuum and a closed-shell stand-in for the centre), with single points by B3LYP-D4 in C-PCM water in PySCF, 3 runs (8 atoms): 37 to 73 s each on 8 vCPUs (AMD EPYC, Intel Xeon).", "relaxation of the likeliest forms by B3LYP-D4 in C-PCM water, in PySCF, 6 runs (3 to 8 atoms): 17 to 205 s each on 4 vCPUs (AMD EPYC, Intel Xeon).", "a search by a learned potential (OrbMol-v2, with a cheap continuum and a closed-shell stand-in for the centre), with single points and forces by B3LYP-D4 in C-PCM water in PySCF, 3 runs (11 atoms): 145 to 224 s each on 8 vCPUs (AMD EPYC, Intel Xeon).", "vibrations by B3LYP-D4 in C-PCM water, in PySCF, 5 runs (2 to 11 atoms): 5 to 431 s each on 4 vCPUs (AMD EPYC, Intel Xeon).", "def2-TZVPD single points in PySCF, in four functionals in SMD water, and in ωB97M-V also in C-PCM and a vacuum, 17 runs (2 to 11 atoms): 5 to 439 s each on 4 vCPUs (AMD EPYC, Intel Xeon).", "vibrations by B3LYP-D4 in C-PCM water, in PySCF (11 atoms): 125 s on 16 vCPUs (AMD EPYC).", "a search of outer waters by a learned potential (OrbMol-v2, with a cheap continuum), 4 runs (41 to 47 atoms): 513 to 767 s each on 32 vCPUs (AMD EPYC, Intel Xeon).", "relaxation with outer waters by B3LYP-D4 in C-PCM water, in PySCF, 8 runs (41 to 47 atoms): 793 to 2,300 s each on 16 vCPUs (AMD EPYC, Intel Xeon).", "a search of outer waters by a learned potential (OrbMol-v2, with a cheap continuum), with a closed-shell stand-in for the centre, 4 runs (41 to 47 atoms): 476 to 1,249 s each on 32 vCPUs (AMD EPYC, Intel Xeon).", "def2-TZVPD single points in PySCF, in three functionals in SMD water, 4 runs (41 to 47 atoms): 637 to 1,338 s each on 16 vCPUs (AMD EPYC, Intel Xeon).", "vibrations with outer waters by B3LYP-D4 in C-PCM water, in PySCF, 4 runs (47 atoms): 1,372 to 2,035 s each on 32 vCPUs (AMD EPYC, Intel Xeon).", "a search for forms with more bound waters by a learned potential (OrbMol-v2, with a cheap continuum), with single points by B3LYP-D4 in C-PCM water in PySCF (11 atoms): 39 s on 8 vCPUs (Intel Xeon).", "relaxation by B3LYP-D4 in C-PCM water, in PySCF (2 atoms): 17 s on 4 vCPUs (AMD EPYC)."]}